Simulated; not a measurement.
{"step": "Al(CH3CH(CH2)CH3)2(EtCp)* → Al(CH3CH(CH2)CH3)(EtCp)* + CH3CH(CH2)CH3*", "abbreviations": {"CH3CH(CH2)CH3": "isobutyl, C4H9", "EtCp": "ethylcyclopentadienyl, C7H9"}, "face": "NiAl(100)", "about": "Part of a network of reactions for the thermal atomic layer deposition of NiAl on itself. The slab was cut from the crystal at rev-vdW-DF2's lattice (a = 2.881 Å), and is 8.6 Å thick, with its lowest 57% of atoms held and Al outermost. In rev-vdW-DF2 its surface energy is 26% above that of the lowest face that was tried, (110), at chemical potentials midway between those of the film's equilibria with its two neighbouring solids. In rev-vdW-DF2's tests of this slab with Cl, CO and an adatom, a finer k-mesh than the energies' moved an energy of adsorption by up to 0.02 eV (1.4%), a wider cell (where the site was the same) by 0.007 eV (0.4%), and more held layers by 0.03 eV (1.9%), where the percentages are of those energies' mean size.", "method": "Plane-wave PAW DFT in our DFT code. rev-vdW-DF2 made the structures and vibrations, from starts that learned potentials proposed, and r²SCAN+rVV10, optB88-vdW and RPBE are single points on those structures. optB88-vdW is close kin to rev-vdW-DF2, so their agreement shows little, and RPBE has no dispersion, so it binds large fragments too weakly. A star marks what is adsorbed. Each fragment is alone in its cell on a clean face, where a film that grows is crowded and rough. Energies are electronic, with no zero-point energy unless they say so. The slab is Al72Ni54, with its lowest 72 atoms held, in a cell of 1.49 nm² by 27.5 Å, with a dipole correction. Its k-mesh is 2×2 shifted for structures and 3×3 shifted for energies, which are extrapolated from a Gaussian smearing of 0.2 eV. Each energy had a search for lower electronic states. rev-vdW-DF2's also tested for a magnet, and the other methods have spin only where it found one. Wavenumbers are with the slab held still, so by the reduced mass the stretch of a bond to one of its atoms is too low, by up to about half where that atom is much the lighter. Reactants and products are each at their lowest found, and apart, from runs that aren't among those timed here. Free molecules and solids were relaxed in rev-vdW-DF2 too, in cells and meshes of their own, and each method has one cutoff for them and the slab. Atoms count as bonded within 1.22 times the sum of their covalent radii plus 0.1 Å, and hollows of different stacking aren't told apart.", "search": "The learned potential PET-MAD began 18 scans and 40 guesses with the bonds half made, and refined the lowest, which it also tried at 24 other places. Another learned potential climbed from 32 copies of the lowest tops. DFT tried 3 of the lowest paths, and a lower one may exist. Moves between sites and conformers are taken to be faster than the step. One calculator jumped between all these structures, which is the likely cause of any warning on its trajectory's energy.", "known_errors": ["Against 15 barriers of small molecules on Ru, Rh, Ir and NiAl, derived from measurements (three are those of functionals that match molecular beams, one of them RPBE), the mean absolute error was 0.41 eV (46% of the mean size) in rev-vdW-DF2, 0.50 (55%) in r²SCAN+rVV10, 0.35 (39%) in optB88-vdW and 0.16 (18%) in RPBE. On average rev-vdW-DF2 put the 7 from the gas 0.56 eV (77%) too low, the 5 splittings on the surface 0.29 eV (31%) too low and the 3 recombinations 0.28 eV (22%) too high. In rev-vdW-DF2, 29 differences between them of over 0.2 eV (0.87 on average) were 58% off, and 86% had the right sign. So rev-vdW-DF2 missed our pass mark (0.2 eV and 25%, with differences under 50% off and 85% right in sign). RPBE met it. Trends between faces are barely tested. No measured case had a halogen, a precursor or a large ligand, or was on Mo or a silicide.", "In all 26 whole reactions that were checked against tabulated enthalpies (of metal halides, carbonyls and RuO₄), all four methods put the way from the gaseous precursor to the film too far uphill, by a mean 1.6 to 1.9 eV a molecule (47% to 57% of the mean size). Their spread doesn't show this error, and how it's shared among the steps is unknown.", "A random 162 steps were searched again on PET-MAD alone, about three times as hard and from another seed. In rev-vdW-DF2 its top was over 0.1 eV lower (about 14% of a typical barrier) in 24, and that much higher in 11. Only 10 of the lower ones were converged saddles that lead to the products, and those were at most 0.5 eV lower.", "As a test of the program alone, VASP made r²SCAN+rVV10 single points on the same structures for 1099 steps of smaller fragments without spin. Its barriers differed from our DFT code's by a mean 0.004 eV (0.6% of their mean size), and by at most 0.03."], "outcome": "In DFT a rough band between a minimum of the reactants and one of the products showed no saddle above both, so the top is the highest minimum on it.", "top_above_the_reactants_eV": {"rev-vdW-DF2": 0.07, "r²SCAN+rVV10": 0.06, "optB88-vdW": 0.08, "RPBE": 0.05, "range": "0.03 eV, of values near zero (0.02 eV without RPBE)"}, "top_above_the_free_molecule_eV": {"rev-vdW-DF2": -2.84, "r²SCAN+rVV10": -2.9, "optB88-vdW": -3.02, "RPBE": -0.46, "range": "2.56 eV, 111% of their mean size (0.18 eV without RPBE)", "signs": "agree"}, "reaction_energy_eV": {"rev-vdW-DF2": -0.6, "r²SCAN+rVV10": -0.55, "optB88-vdW": -0.57, "RPBE": -0.87, "range": "0.32 eV, 49% of their mean size (0.05 eV without RPBE)", "signs": "agree"}, "rates": {"about": "By transition-state theory, at kT/h over the highest in free energy of the top and the two sides, with no tunnelling, diffusion or count of equivalent paths. Where two fragments meet, a constant is per site, and is to be multiplied by both coverages. The adsorbate's atoms vibrate harmonically on a rigid slab, with imaginary modes and those under 50 cm⁻¹ raised to that, which understates the entropy of what is loosely bound.", "°C": [200, 300, 400], "forward": {"rev-vdW-DF2_zero_point_change_to_the_top_eV": -0.02, "rev-vdW-DF2_prefactor_over_the_top_at_300_°C_per_s": "1.9e+13", "log10_rate_constant_per_s": {"rev-vdW-DF2": [12.7, 12.9, 13.0], "r²SCAN+rVV10": [12.7, 12.9, 13.0], "optB88-vdW": [12.6, 12.8, 12.9], "RPBE": [12.9, 13.1, 13.1], "range": [0.3, 0.3, 0.2], "range_without_RPBE": [0.1, 0.1, 0.1]}}, "backward": {"rev-vdW-DF2_zero_point_change_to_the_top_eV": 0.02, "rev-vdW-DF2_prefactor_over_the_top_at_300_°C_per_s": "5.5e+12", "log10_rate_constant_per_s": {"rev-vdW-DF2": [5.3, 6.7, 7.6], "r²SCAN+rVV10": [5.9, 7.2, 8.0], "optB88-vdW": [5.6, 6.9, 7.8], "RPBE": [2.7, 4.5, 5.8], "range": [3.2, 2.7, 2.2], "range_without_RPBE": [0.6, 0.5, 0.4]}}, "from_the_gas": {"about": "Of an ideal gas that is trapped at every collision, and then either leaves or takes this step, on 15 sites a nm².", "collisions_per_site_and_s_at_10_Pa": [5300.0, 4800.0, 4400.0], "log10_chance_per_collision": {"rev-vdW-DF2": [0.0, 0.0, 0.0], "r²SCAN+rVV10": [0.0, 0.0, 0.0], "optB88-vdW": [0.0, 0.0, 0.0], "RPBE": [-1.9, -2.9, -3.5], "range": [1.9, 2.9, 3.5], "range_without_RPBE": [0.0, 0.0, 0.0]}}}, "in_rev-vdW-DF2": {"apart": {"Al(CH3CH(CH2)CH3)2(EtCp)*": "Al to 2 Al; C to 1 Al (×5)", "Al(CH3CH(CH2)CH3)(EtCp)*": "Al to 2 Al; C to 1 Al (×4)", "CH3CH(CH2)CH3*": "C to 1 Al"}, "along_the_path": {"before": {"eV_against_the_top_on_the_structures_mesh": -0.03, "parting_Al1–C2_Å": 2.71, "bonded": "Al to 1 Al; C to 1 Al (×5)"}, "top": {"eV_against_the_top_on_the_structures_mesh": 0.0, "parting_Al1–C2_Å": 3.09, "bonded": "Al to 2 Al; C to 1 Al (×5); H to 1 Al"}, "after": {"eV_against_the_top_on_the_structures_mesh": 0.0, "parting_Al1–C2_Å": 3.09, "bonded": "Al to 2 Al; C to 1 Al (×5); H to 1 Al"}}, "at_the_top": {"bonds_to_the_slab_Å": {"Al1–Al(s)": [2.61, 2.98], "C2–Al(s)": [2.05], "H6–Al(s)": [2.03], "C36–Al(s)": [2.05], "C38–Al(s)": [2.04], "C40–Al(s)": [2.02], "C42–Al(s)": [2.1]}, "own_bonds_Å": {"C2–C5": 1.53, "C5–H6": 1.15, "C5–C7": 1.53, "C5–C11": 1.52, "Al1–C15": 2.0, "C15–C18": 1.54, "C18–C20": 1.53, "C18–C24": 1.53, "C28–C32": 1.54, "Al1–C35": 2.01, "C32–C35": 1.55, "C35–C36": 1.54, "C36–C38": 1.57, "C38–C40": 1.56, "Al1–C42": 2.53, "C35–C42": 1.55, "C40–C42": 1.56}, "bader_charge_e": "not given, as its basins were doubtful", "work_function_eV": {"clean": 4.24, "with_it": 3.95}, "largest_move_of_a_slab_atom_Å": 0.18, "wavenumbers_cm-1": "23 42 52 64 74 78 80 86 93 102 123 137 155 166 191 196 216 222 233 238 252 257 274 309 323 329 357 364 366 380 395 426 468 473 549 553 587 588 594 632 673 746 759 781 795 802 808 829 869 885 888 906 919 931 938 940 941 941 963 993 995 996 1019 1026 1034 1035 1054 1090 1110 1124 1128 1143 1146 1150 1161 1169 1175 1221 1240 1250 1252 1271 1286 1305 1340 1343 1349 1359 1361 1383 1409 1415 1422 1422 1425 1431 1438 1442 1444 1444 1446 1450 2388 2547 2875 2881 2884 2892 2910 2910 2913 2916 2919 2923 2926 2933 2936 2939 2940 2971 2975 2976 2983 2988 2989 2990 2995 2997 3015", "structure_Å": "Al1 0.00 0.00 2.40; C2 2.87 -1.13 2.20; H3 3.00 -0.09 2.57; H4 1.92 -1.51 2.61; C5 4.01 -2.01 2.73; H6 4.52 -2.55 1.85; C7 3.52 -3.15 3.62; H8 4.35 -3.80 3.93; H9 2.78 -3.77 3.09; H10 3.03 -2.74 4.52; C11 5.13 -1.22 3.39; H12 4.76 -0.74 4.31; H13 5.50 -0.42 2.72; H14 5.98 -1.86 3.65; C15 -0.20 1.48 3.73; H16 -0.44 1.11 4.74; H17 0.83 1.90 3.80; C18 -1.17 2.61 3.35; H19 -1.14 2.73 2.23; C20 -2.61 2.26 3.71; H21 -2.72 2.14 4.80; H22 -2.93 1.31 3.25; H23 -3.31 3.04 3.38; C24 -0.77 3.97 3.92; H25 -1.47 4.76 3.60; H26 -0.77 3.94 5.02; H27 0.24 4.25 3.59; C28 -1.33 -3.29 4.92; H29 -2.38 -3.42 4.60; H30 -0.78 -4.19 4.64; H31 -1.33 -3.22 6.01; C32 -0.70 -2.02 4.32; H33 -1.24 -1.15 4.72; H34 0.33 -1.94 4.73; C35 -0.61 -1.88 2.77; C36 -0.16 -3.16 2.05; H37 0.59 -3.73 2.61; C38 -1.47 -4.01 1.85; H39 -1.62 -4.72 2.68; C40 -2.64 -2.97 1.83; H41 -3.36 -3.17 2.65; C42 -1.94 -1.59 2.04; H43 -2.61 -0.88 2.57; Al(s) 0.52 1.00 0.04; Al(s) -1.56 -0.99 0.06; Al(s) 2.60 -0.99 0.17; Al(s) 4.64 -3.10 -0.10; Al(s) 0.49 -3.02 0.11; Al(s) -1.50 -5.04 0.09; Al(s) -3.56 -3.03 0.03"}}, "notes": ["Whatever has over nine atoms other than H is in a wider cell than the rest. Each energy is taken against its own cell's clean slab.", "Another path has a saddle in rev-vdW-DF2, at +0.76 eV from this top.", "No barrier was sought between the gas and its adsorbed state."], "doubts": ["Some of these results are doubtful; see the notes after them."], "notes_on_the_results": {"doubts": ["Al(CH3CH(CH2)CH3)2(EtCp)* is 0.44 eV higher in rev-vdW-DF2 in the lowest pose found with no bond past the usual limit.", "Al(CH3CH(CH2)CH3)2(EtCp)* has a ring that lies on the slab, and holds its Al by only one carbon, so it's well on the way to splitting.", "Al(CH3CH(CH2)CH3)(EtCp)* has a ring that lies on the slab, and holds its Al by only one carbon, so it's well on the way to splitting."]}, "run_times": ["a search for a fragment's poses with the learned potential PET-MAD (169 atoms): 1,676 s on 16 vCPUs (AMD EPYC).", "a search for a step's saddles with the learned potential PET-MAD (169 atoms): 6,512 s on 16 vCPUs (Intel Xeon).", "rev-vdW-DF2 search for a saddle and its ends in our DFT code, with the learned potential PET-MAD choosing the steps, 2 runs (169 atoms): 1,338 to 2,643 s each on 16 vCPUs (AMD EPYC).", "rev-vdW-DF2 relaxation of a slab in our DFT code (126 atoms): 69 s on 16 vCPUs (Intel Xeon).", "rev-vdW-DF2 single point on a slab in our DFT code, with a search for lower electronic states, 3 runs (126 to 169 atoms): 41 to 947 s each on 16 vCPUs (AMD EPYC, Intel Xeon).", "r²SCAN+rVV10 single point on a slab in our DFT code, with a search for lower electronic states, 2 runs (126 to 169 atoms): 311 to 783 s each on 16 vCPUs (Intel Xeon).", "optB88-vdW single point on a slab in our DFT code, with a search for lower electronic states, 2 runs (126 to 169 atoms): 123 to 259 s each on 16 vCPUs (Intel Xeon).", "RPBE single point on a slab in our DFT code, with a search for lower electronic states, 2 runs (126 to 169 atoms): 94 to 196 s each on 16 vCPUs (Intel Xeon).", "searches for saddles and their ends with a learned potential, and not DFT (169 atoms): 26 s on one shared H100.", "rev-vdW-DF2 force constants of an adsorbate by finite differences in our DFT code, 8 runs (169 atoms): 787 to 2,358 s each on 16 vCPUs (AMD EPYC, Intel Xeon)."]}